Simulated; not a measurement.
{"formula": "ReSe2Cl12", "space_group": "Fdd2", "property": "relaxed structure and formation energy", "method": {"name": "r²SCAN+rVV10", "program": "dft", "known_error": "On crystals of molecules or chains in our tests, it missed measured formation enthalpies by 0.07 eV per atom and volumes by 3% on average. Its competing phases and elements may have used any of our builds. Put on one zero, their energies agreed within 0.13 meV per atom in nine of ten, but about one magnetic run in fifty ended in another state."}, "notes": ["A learned potential took the relaxation's first steps, and DFT finished it. No distortion of lower symmetry was looked for, except any that an order of spins or orbitals brings, so the crystal may be unstable against one.", "The values with spin–orbit coupling rest on a further run, with no atom moved and the spins started along c. All the others leave it out.", "The hull is built from a list of measured and predicted phases of these elements, in the same method. Most of those were relaxed by a learned potential and then loosely by DFT, which in a few left the potential's cell as it was.", "In our tests the cohesive energies of 22 transition metals missed by 0.4 eV per atom on average, and a compound carries its elements' errors in proportion.", "The cohesive energy is relative to free atoms, and not to free molecules.", "A label such as Cl1 counts that element's sites, in the structure's order.", "The formation energy is relative to hcp Re, trigonal Se and Cl₂ molecules.", "Without a U, the gap in r²SCAN+rVV10 of a compound with moments on an open d shell can be several times too narrow.", "With spin–orbit coupling a gap in r²SCAN+rVV10 is usually too narrow, so it needn't be nearer the real one than the gap without.", "The magnetic orders were compared without spin–orbit coupling, which is strong on Re, and can change which is lowest.", "r²SCAN+rVV10 can choose the wrong magnetic order, or give one to a crystal that really has none."], "caution": "Some of these results are doubtful; see the notes after them.", "values": {"formation_energy_eV_per_atom": -0.669, "energy_above_hull_meV_per_atom": 0, "cohesive_energy_eV_per_atom": 2.61, "band_gap_eV": 1.57, "gap_is_direct": false, "least_direct_gap_eV": 1.6, "density_g_per_cm3": 3.36, "volume_Å3_per_atom": 25.32, "magnetic_order": "antiferromagnetic", "kind_of_order_is_decided_in_this_method": true, "net_moment_μB_per_formula_unit": 0.0, "formation_energy_with_spin_orbit_eV_per_atom": -0.664, "band_gap_with_spin_orbit_eV": 1.4, "dimensions_of_bonding": 0, "is_polar": true, "nearest_neighbours_Å": {"Se–Cl": 2.18, "Re–Cl": 2.35}, "neighbours": {"Re": "6 Cl (2 at 2.35, 2 at 2.36 and 2 at 2.37 Å) [ReCl₆ octahedron]", "Se": "6 Cl (3 at 2.18 to 2.20 and 3 at 2.77 to 2.84 Å) [SeCl₃ trigonal pyramid]", "Cl1, Cl3 and Cl5": "1 Se at 2.18 to 2.20 Å", "Cl2 and Cl4": "1 Re at 2.36 to 2.37 Å and 1 Se at 2.77 to 2.83 Å (Re–Cl–Se 97 to 99°)", "Cl6": "1 Re at 2.35 Å"}, "lowest_mixture_of_other_formulas": [{"formula": "SeCl4", "space_group": "C2/c", "share_of_atoms": 0.578, "formation_energy_eV_per_atom": -0.523, "structure_is_from": "the Materials Project"}, {"formula": "ReCl5", "space_group": "P2_1/c", "share_of_atoms": 0.373, "formation_energy_eV_per_atom": -0.857, "structure_is_from": "the Materials Project"}, {"formula": "ReSe4Cl6", "space_group": "Pccn", "share_of_atoms": 0.049, "formation_energy_eV_per_atom": -0.577, "structure_is_from": "the Materials Project"}], "energy_above_that_mixture_meV_per_atom": -19}, "measured": ["Measured at an unlisted temperature: a = 11.538 Å, b = 12.677 Å and c = 21.474 Å (Beck et al., Zeitschrift für anorganische und allgemeine Chemie, 1996; COD 2002777). The relaxed volume is 3.2% smaller. In the measured cell, the relaxed fractional coordinates put every atom within 0.09 Å of its measured place.", "Measured: volume 26.17 Å³/atom (diffraction)."], "structure": {"cell": {"a": 11.461, "b": 12.486, "c": 21.237}, "sites": [["Re", "8a", 0, 0, 0], ["Se", "16b", 0.0083, 0.2211, 0.5831], ["Cl", "16b", 0.1152, 0.1655, 0.5043], ["Cl", "16b", 0.1184, 0.1545, 0.9995], ["Cl", "16b", 0.1216, 0.1609, 0.6587], ["Cl", "16b", 0.1184, 0.4236, 0.5795], ["Cl", "16b", 0.1211, 0.4065, 0.0796], ["Cl", "16b", 0.1203, 0.4195, 0.4237]], "relaxed_in": "r²SCAN+rVV10", "before_relaxation": {"source": "a measured one from the Crystallography Open Database", "space_group": "Fdd2", "cell": {"a": 11.538, "b": 12.677, "c": 21.474}, "sites": [["Re", "8a", 0, 0, 0], ["Se", "16b", 0.0085, 0.2213, 0.5816], ["Cl", "16b", 0.1132, 0.1678, 0.5045], ["Cl", "16b", 0.1171, 0.1525, 0.9982], ["Cl", "16b", 0.1181, 0.1577, 0.6541], ["Cl", "16b", 0.1191, 0.4264, 0.5779], ["Cl", "16b", 0.12, 0.4006, 0.077], ["Cl", "16b", 0.1201, 0.4219, 0.424]]}}, "notes_on_the_results": {"notes": ["Through its 6 Cl, Re shares edges with 2 Se, and corners with 2 Se. Through its 6 Cl, Se shares an edge with 1 Re, and a corner with 1 Re.", "The strongest bonds, judged by their lengths, form separate ReCl₆ and SeCl₃ groups, and the shortest contact between those is Se–Cl at 2.77 Å.", "No other structure of this formula was found to lie lower.", "The band gap is indirect, from the zone-boundary point k = (0.5, 0.5, 0.5) to the zone-boundary point k = (0, 0, 1). The least direct gap lies at the zone-boundary point k = (0.5, 0.5, 0.5). Here k is in the reciprocal axes of the conventional cell.", "Its band edges weren't searched for again with spin–orbit coupling, so its gap with that may be too wide."]}, "run_times": {"relaxation_and_ground_state": ["The learned potential PET-MAD, first guess at the structure, which DFT may not use (30 atoms): 14 s on 4 vCPUs (AMD EPYC).", "r²SCAN+rVV10 single point, 7 runs (spin-polarised): from 14 s (30 atoms, 16 k-points, light settings) to 34 s (60 atoms, 8 k-points, light settings) on 16 vCPUs, summing to 2.3 min.", "r²SCAN+rVV10 single point (30 atoms, 16 k-points, light settings): 43 s on 4 vCPUs (Intel Xeon).", "r²SCAN+rVV10 relaxation, 3 runs (30 atoms, spin-polarised): from 29 s to 86 s (both of those: 63 k-points, 2 steps) on 16 vCPUs, summing to 2.7 min.", "r²SCAN+rVV10 single point with band energies, 3 runs (30 atoms, spin-polarised): from 31 s (9 k-points, bands at 15 k-points) to 4.2 min (63 k-points, bands at 76 k-points) on 16 vCPUs, summing to 8.1 min.", "r²SCAN+rVV10+SOC single point with band energies (30 atoms, 9 k-points, bands at 15 k-points): 30 s on 16 vCPUs (AMD EPYC).", "Together these used 3.7 vCPU-hours."]}}